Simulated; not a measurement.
{"formula": "BaSbO2Cl", "space_group": "Cmcm", "property": "point defect", "of": {"defect": "interstitial H"}, "method": {"name": "r²SCAN supercell at one k-point, searched from several starting structures in PBEsol, corrected for its size, and set against HSE06's band edges", "program": "VASP 6.6.1, with our DFT code for the band edges and the permittivity, and pydefect 0.10.1 for the correction", "known_error": "Hydrogen's levels were 0.07 eV from measured ones on average in eight semiconductors, though in wide gaps it came out deep where a shallow state is also seen; formation energies were 0.5 eV off for Schottky and Frenkel pairs, nearly all in halides, and a like calculation of neutral oxygen vacancies was 0.8 eV off."}, "notes": ["Charges from +1 to −1 were calculated, in a supercell of 60 atoms whose images lie 11.1 Å apart. There, at one mean-value k-point, away from Γ, VASP relaxed twelve defect structures with PBEsol, and then, with r²SCAN, the best at each charge that the defect held. A relaxation stops, often at its first step in the second functional, once it is predicted to gain under 4 meV more in the first or 8 meV in the second, and that gain is counted. One that runs out of steps may have up to 50 meV left. The size correction (after Kumagai and Oba) uses a static permittivity of 9.1 to 12.3 by axis.", "Only its likeliest places were calculated, so a lower one may have been missed. Only the nearest neighbours are listed, so longer bonds may be left out. HSE06 often makes so wide a gap too narrow, by a few tenths of an eV or, in the widest, by over 2 eV, so levels may lie further from one edge or both than is given, and one just inside the true gap may be missed. The edges' error also passes into the formation energies of charged states, and of those with a shallow or localised carrier.", "The remaining notes are on the crystal's structure and ground state.", "The gap in r²SCAN is typically 20 to 30% too narrow, by our tests."], "values": {"host_band_gap_eV": 3.98, "stable_charges": [1, -1], "transition_levels": [{"charges": "+1/-1", "above_valence_band_eV": 2.47, "below_conduction_band_eV": 1.51}], "formation_energy_with_fermi_level_at_valence_band_top_eV": {"+1": -0.32, "0": 2.77, "-1": 4.61}, "formation_energy_with_fermi_level_in_mid_gap_eV": 1.67, "growth_for_these_energies": {"favours_the_defect": "most", "chemical_potentials_from_elements_at_0_K_eV": {"H": -0.71}, "in_equilibrium_with": ["H₂ gas at 1000 K and 1 bar"]}}, "structure": {"cell": {"a": 5.88, "b": 12.924, "c": 5.544}, "sites": [["Ba", "4c", 0, 0.1278, 0.25], ["Sb", "4c", 0, 0.4311, 0.25], ["O", "8e", 0.2837, 0, 0], ["Cl", "4c", 0, 0.7518, 0.25]], "relaxed_in": "r²SCAN", "starting_structure": "a measured one from the Crystallography Open Database"}, "ground_state": {"method": "r²SCAN", "program": "our DFT code", "energy_above_hull_meV_per_atom": 0, "magnetic_order": "none"}, "notes_on_the_results": {"notes": ["Aligned by the mean electrostatic potential, HSE06's valence-band top lies 0.44 eV below r²SCAN's, and its conduction-band bottom 0.23 eV above r²SCAN's, whose gap is 3.31 eV with the supercell's settings. These values leave out spin–orbit coupling, which narrows the ground state's gap by 0.02 eV. Unless it is said below, a deep level stays put while those edges move, so its depth changes by that edge's shift.", "The level (+1/−1) takes more than one electron at once (negative U), and there the charge 0 lies 0.63 eV higher.", "At a charge of +1, it has 1 O at 1.01 Å. At a charge of −1, it has 1 Sb at 1.90 Å and 2 Ba at 2.77 Å.", "H₂ is taken as no richer than at 1000 K and 1 bar, and all else is at 0 K. Steam and hydrogen's other gaseous compounds are counted only as solids at 0 K, so in a crystal that hydrogen reduces easily the true formation energy is higher. With the Fermi level less than 0.32 eV above the valence-band top its energy is below zero, so it would form until it had pushed the Fermi level back."]}, "run_times": {"this_property": ["Our DFT code, r²SCAN single point (10 atoms, 48 k-points): 7 s on 4 vCPUs (AMD EPYC).", "Our DFT code, HSE06 single point with band energies (10 atoms, 36 k-points, bands at 3 k-points): 43 s on 16 vCPUs (AMD EPYC).", "Our DFT code, r²SCAN single point with band energies (10 atoms, 90 k-points, bands at 4 k-points): 10 s on 4 vCPUs (AMD EPYC).", "Our DFT code, r²SCAN DFPT Γ-point phonons, permittivity and Born charges with their ground state (10 atoms, 48 k-points, further k-points of its own for the field's response): 26 s on 16 vCPUs (AMD EPYC).", "pydefect, finite-size charge corrections, 12 runs: 2 to 3 s each on 4 vCPUs, summing to 31 s.", "Its runs, timed or not, include those on the perfect crystal, and any on an element, but not those behind its hull of competing phases."]}}